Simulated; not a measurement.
{"formula": "Y2PtGe2", "space_group": "C2/m", "property": "plasma frequency and Fermi velocity", "method": {"name": "r²SCAN", "program": "The DFT code and BoltzTraP2 26.3.1", "known_error": "In our tests on 28 metals, its plasma frequencies missed the measured ones by 13% in the median and were mostly too high, most of all in the magnets Fe and FeSn, at 1.7 and 2.6 times the measured."}, "notes": ["BoltzTraP2 interpolated the bands from 796 irreducible k-points. The sums over the Fermi surface are at 300 K, without spin–orbit coupling. The plasma frequency is Drude's, unscreened. All electrons are taken to have one mean free path λ, which isn't calculated. Correlations that make electrons heavier are left out.", "These are the figures of the magnetic order that is given, and can change much with that order."], "caution": "The crystal's structure or ground state is in some doubt; see the notes after the results.", "values": {"plasma_frequency_eV": 2.68, "rms_fermi_velocity_1e5_m_per_s": 3.24, "resistivity_times_mean_free_path_1e-16_ohm_m2": 26.0, "lowest_plasma_frequency_eV": 2.31, "highest_plasma_frequency_eV": 2.92, "resistivity_times_mean_free_path_along_best_axis_1e-16_ohm_m2": 22.6, "resistivity_times_mean_free_path_along_worst_axis_1e-16_ohm_m2": 34.3, "spin_polarisation_of_current_percent": 17}, "structure": {"cell": {"a": 10.455, "b": 4.337, "c": 10.4, "beta": 117.64}, "sites": [["Y", "4i", 0.0132, 0, 0.3301], ["Y", "4i", 0.1891, 0, 0.1129], ["Pt", "4i", 0.2701, 0, 0.6642], ["Ge", "4i", 0.357, 0, 0.4461], ["Ge", "4i", 0.4775, 0, 0.1133]], "relaxed_in": "r²SCAN", "starting_structure": "a calculated one from the Alexandria database"}, "ground_state": {"method": "r²SCAN", "program": "dft", "energy_above_hull_meV_per_atom": 20, "magnetic_order": "ferromagnetic", "kind_of_order_is_decided_in_this_method": false}, "notes_on_the_results": {"notes": ["The plasma frequency is 2.92 eV along b, 2.77 at 16° from a and 2.31 at 16° from the normal to the ab plane, with a root mean square of 2.68.", "The resistivity times λ is 22.6 × 10⁻¹⁶ Ω m² at 18° from a, 23.8 along b and 34.3 at 18° from the normal to the ab plane, with a harmonic mean of 26.0.", "The mean plasma frequency is 2.05 eV for the majority spin and 1.73 eV for the minority spin, which add in squares. In these sums the two spins have 0.42 and 0.13 states per eV and atom, with root-mean-square velocities of 2.83 and 4.31 × 10⁵ m/s. With one relaxation time, the current's spin polarisation is 17%, in favour of the majority spin.", "The remaining notes are on the crystal's structure and ground state.", "The magnetic order is undecided, since the lowest states are too close to rank with confidence. DFT often gives a metal weak moments that the real one lacks, so this one's may not be real."]}, "run_times": {"this_property": ["r²SCAN single point with band energies, 5 runs (10 atoms, 480 k-points, spin-polarised): from 40 s (bands at 128 k-points) to 56 s (bands at 796 k-points) on 16 vCPUs (AMD EPYC), summing to 4.0 min.", "BoltzTraP2, band interpolation and Boltzmann transport, 3 runs (10 atoms, 12 bands): from 4 s (128 irreducible k-points) to 7 s (796 irreducible k-points) on 4 vCPUs (Intel Xeon), summing to 16 s.", "Together these used 65 vCPU-minutes."]}}